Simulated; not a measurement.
{"formula": "PtAg3", "space_group": "R-3m", "property": "relaxed structure and formation energy", "method": {"name": "r²SCAN", "program": "dft", "known_error": "On alloys and other crystals with few anions or none in our tests, it missed measured formation enthalpies by 0.05 eV per atom and volumes by 1.5% on average. Its competing phases and elements may have used any of our builds. Put on one zero, their energies agreed within 0.13 meV per atom in nine of ten, but about one magnetic run in fifty ended in another state."}, "notes": ["A learned potential took the relaxation's first steps, and DFT finished it. No distortion of lower symmetry was looked for, except any that an order of spins or orbitals brings, so the crystal may be unstable against one.", "The values with spin–orbit coupling rest on a further run, with no atom moved. All the others leave it out.", "The hull is built from a list of measured and predicted phases of these elements, in the same method. Most of those were relaxed by a learned potential and then loosely by DFT, which in a few left the potential's cell as it was.", "In our tests the cohesive energies of 22 transition metals missed by 0.4 eV per atom on average, and a compound carries its elements' errors in proportion.", "The states at the Fermi level are averaged over about 0.1 eV.", "A label such as Ag1 counts that element's sites, in the structure's order.", "The formation energy is relative to fcc Pt and fcc Ag."], "values": {"formation_energy_eV_per_atom": -0.039, "energy_above_hull_meV_per_atom": 6, "cohesive_energy_eV_per_atom": 3.61, "band_gap_eV": 0.0, "states_at_fermi_level_per_eV_per_atom": 0.33, "unenhanced_sommerfeld_coefficient_mJ_per_K2_per_mol_of_atoms": 0.78, "density_g_per_cm3": 13.03, "volume_Å3_per_atom": 16.53, "magnetic_order": "none", "formation_energy_with_spin_orbit_eV_per_atom": -0.03, "band_gap_with_spin_orbit_eV": 0.0, "states_at_fermi_level_with_spin_orbit_per_eV_per_atom": 0.34, "dimensions_of_bonding": 3, "is_polar": false, "nearest_neighbours_Å": {"Ag–Ag": 2.84, "Pt–Pt": 2.84}, "neighbours": {"Pt": "6 Pt at 2.84 Å and 6 Ag at 2.86 Å [cuboctahedron]", "Ag1": "12 Ag (6 at 2.84 and 6 at 2.90 Å) [cuboctahedron]", "Ag2": "9 Ag (6 at 2.84 and 3 at 2.90 Å) and 3 Pt at 2.86 Å [cuboctahedron]"}, "lowest_mixture_of_other_formulas": [{"formula": "PtAg2", "space_group": "P-3m1", "share_of_atoms": 0.6, "formation_energy_eV_per_atom": -0.057, "structure_is_from": "Alexandria"}, {"formula": "PtAg7", "space_group": "Fm-3m", "share_of_atoms": 0.4, "formation_energy_eV_per_atom": -0.026, "structure_is_from": "Alexandria"}], "energy_above_that_mixture_meV_per_atom": 6}, "structure": {"cell": {"a": 2.835, "c": 28.488}, "sites": [["Pt", "3a", 0, 0, 0], ["Ag", "3b", 0, 0, 0.5], ["Ag", "6c", 0, 0, 0.2509]], "relaxed_in": "r²SCAN", "before_relaxation": {"source": "a calculated one from the Alexandria database", "space_group": "R-3m", "cell": {"a": 2.867, "c": 28.716}, "sites": [["Pt", "3a", 0, 0, 0], ["Ag", "3b", 0, 0, 0.5], ["Ag", "6c", 0, 0, 0.2512]]}}, "notes_on_the_results": {"notes": ["Another structure of this formula, one from the Materials Project in space group Pm-3m, lies 21 meV per atom above the crystal.", "No lower state came from starting with parallel or opposed spins."]}, "run_times": {"relaxation_and_ground_state": ["The learned potential PET-MAD, first guess at the structure, which DFT may not use (4 atoms): 13 s on 4 vCPUs (AMD EPYC).", "r²SCAN single point, 9 runs: from 6 s (4 atoms, 128 k-points, spin-polarised) to 22 s (8 atoms, 216 k-points, spin-polarised, light settings) on 4 vCPUs (AMD EPYC), summing to 89 s.", "r²SCAN single point (8 atoms, 392 k-points, spin-polarised, light settings): 11 s on 16 vCPUs (AMD EPYC).", "r²SCAN relaxation (4 atoms, 675 k-points, 6 steps): 12 s on 4 vCPUs (AMD EPYC).", "r²SCAN relaxation (4 atoms, 3,456 k-points, 6 steps): 13 s on 16 vCPUs (AMD EPYC).", "r²SCAN single point with band energies (4 atoms, 784 k-points, bands at 338 k-points): 15 s on 4 vCPUs (AMD EPYC).", "r²SCAN single point with density of states (4 atoms, 2,000 k-points): 18 s on 4 vCPUs (AMD EPYC).", "r²SCAN+SOC single point with density of states (4 atoms, 2,000 k-points): 18 s on 16 vCPUs (AMD EPYC).", "Together these used 21 vCPU-minutes."]}}